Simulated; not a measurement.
{"material": "amorphous Zr₀.₉Ga₀.₁O₁.₉₅ on Si", "family": "amorphous insulators on silicon, germanium and other cubic channels", "design": {"channel": "Si", "host": "Zr", "guest": "Ga", "share": 0.1, "nitrogen": 0}, "what": "one cell of amorphous Zr₀.₉Ga₀.₁O₁.₉₅", "formula": "Ga4Zr31O68", "method": "Quenched from the melt with the learned potential PET-MAD, which also gave the vibrations, and relaxed with its cell in r²SCAN (our DFT code). The gap with vibrations is from one snapshot, so its difference from the gap at rest is noisy. A gap is at Γ. It passes over one filled level for every 20 anions, and up to as many empty ones that are spread over fewer than ten atoms. The optical permittivity is from r²SCAN in VASP.", "check_against_measurements": {"summary": "This method failed its check, against internal photoemission from one group on 12 channels and photoemission from seven groups on silicon. Between channels, a change in the insulator's conduction edge over the channel's valence edge was 0.68 eV off (root mean square), where 0.5 was allowed and predicting no change gives 0.70. A change of insulator was 0.69 eV off for electrons, against 0.64, and 0.87 for holes, against 0.92. Without silica, both were about twice as far off as predicting no change. Against internal photoemission, the conduction edges of insulators other than silica lay 0.5 eV too low on silicon, on average, and 0.5 eV too high on germanium. Barriers for holes were 0.7 eV too high on average, and Al₂O₃'s and HfO₂'s on silicon 0.9 to 2.3 eV too high. Nine of the alloy channels weren't compared, SiGe among them. The channel's gap, which the barrier for electrons subtracts, is unchecked, as are the density, the permittivity and the bonds.", "properties": {}}, "caveats": ["By our own rule, a cell is partly crystallised if its cations' strongest Bragg peak is over half a perfect crystal's. Glassy ones have 0.15 to 0.4 of it, and some lie between.", "The hybrid's gaps of these glasses can miss those of real films by about 2 eV either way. Silica's is 9.9 eV against a measured 8.9 (Afanas'ev and Stesmans, 2000)."], "quench_ps": 14.1, "partly_crystallised": false, "density_g_cm3": 5.179, "optical_permittivity_zz": 4.426, "gap_ev": {"r2scan": 4.214, "hse06": 5.286, "dielectric_dependent_pbe0": 5.825, "dielectric_dependent_pbe0_with_vibrations": 5.568}, "cations": {"Ga": {"anions_around": 5.0, "median_bond_angstrom": 1.911}, "Zr": {"anions_around": 6.452, "median_bond_angstrom": 2.135}}, "largest_force_left_ev_angstrom": 0.041, "structure_from_learned_potential": {"lattice_angstrom": [[11.041, 0.0, 0.0], [0.0, 11.041, 0.0], [0.0, 0.0, 11.041]], "sites_fractional": [["O", 0.6188, 0.2461, 0.8935], ["O", 0.9831, 0.3209, 0.0293], ["O", 0.5938, 0.5478, 0.4049], ["O", 0.3108, 0.4262, 0.0819], ["Zr", 0.0597, 0.8859, 0.2668], ["Zr", 0.5569, 0.3494, 0.7679], ["O", 0.0533, 0.4276, 0.4633], ["Zr", 0.3881, 0.5777, 0.4474], ["O", 0.6884, 0.364, 0.2539], ["O", 0.3093, 0.5848, 0.916], ["Zr", 0.444, 0.8585, 0.0011], ["O", 0.6246, 0.5818, 0.12], ["Zr", 0.8736, 0.1099, 0.3796], ["O", 0.1582, 0.1919, 0.1682], ["O", 0.2193, 0.9354, 0.3808], ["Zr", 0.8489, 0.8283, 0.4793], ["Zr", 0.1261, 0.0584, 0.5579], ["Zr", 0.1216, 0.3066, 0.3202], ["O", 0.4089, 0.0537, 0.2358], ["Zr", 0.9133, 0.9857, 0.793], ["O", 0.447, 0.756, 0.3874], ["Zr", 0.578, 0.9738, 0.2698], ["O", 0.1526, 0.4024, 0.8497], ["Ga", 0.3105, 0.4162, 0.9021], ["O", 0.3659, 0.4057, 0.4703], ["O", 0.1282, 0.7151, 0.2358], ["O", 0.8031, 0.2391, 0.5056], ["O", 0.4881, 0.2683, 0.152], ["O", 0.9102, 0.0174, 0.2252], ["O", 0.2771, 0.7848, 0.0515], ["Zr", 0.4854, 0.4475, 0.1229], ["O", 0.929, 0.7666, 0.3251], ["O", 0.7668, 0.9991, 0.4975], ["Zr", 0.3992, 0.9948, 0.7284], ["O", 0.0291, 0.1914, 0.4576], ["O", 0.3167, 0.0741, 0.5633], ["O", 0.9431, 0.2565, 0.2561], ["O", 0.815, 0.4921, 0.9912], ["O", 0.1724, 0.2543, 0.633], ["O", 0.9549, 0.5876, 0.7628], ["Zr", 0.3252, 0.1771, 0.0989], ["Zr", 0.8507, 0.3958, 0.1475], ["Zr", 0.6928, 0.3987, 0.4448], ["Ga", 0.6469, 0.2098, 0.1799], ["O", 0.5897, 0.3113, 0.569], ["O", 0.3818, 0.3889, 0.7367], ["O", 0.3279, 0.85, 0.8372], ["Zr", 0.3472, 0.2692, 0.5824], ["O", 0.515, 0.7159, 0.9076], ["Zr", 0.1777, 0.9323, 0.9442], ["Zr", 0.6535, 0.1068, 0.5951], ["O", 0.0851, 0.9533, 0.1011], ["O", 0.2948, 0.242, 0.9277], ["O", 0.7517, 0.7034, 0.8325], ["O", 0.8915, 0.5145, 0.2779], ["O", 0.4154, 0.5765, 0.2416], ["O", 0.7091, 0.7297, 0.5643], ["O", 0.7512, 0.0884, 0.7466], ["Zr", 0.6585, 0.5909, 0.9298], ["Zr", 0.9576, 0.3257, 0.5808], ["O", 0.9575, 0.6763, 0.5361], ["O", 0.003, 0.1018, 0.6851], ["O", 0.5411, 0.8243, 0.1542], ["Ga", 0.2525, 0.8128, 0.4971], ["O", 0.6717, 0.8242, 0.3581], ["O", 0.1347, 0.877, 0.6005], ["O", 0.819, 0.4636, 0.5571], ["O", 0.7821, 0.2169, 0.0797], ["Zr", 0.1312, 0.221, 0.814], ["Zr", 0.5796, 0.6811, 0.2682], ["O", 0.5076, 0.9985, 0.4415], ["O", 0.9624, 0.3256, 0.7615], ["O", 0.9888, 0.9673, 0.4372], ["O", 0.5762, 0.9499, 0.6544], ["O", 0.3277, 0.0177, 0.0155], ["O", 0.606, 0.0537, 0.1027], ["Zr", 0.0336, 0.5961, 0.3591], ["O", 0.0522, 0.0926, 0.9227], ["O", 0.2209, 0.6563, 0.4521], ["Zr", 0.2187, 0.608, 0.1033], ["O", 0.8898, 0.8542, 0.6681], ["Zr", 0.0518, 0.7357, 0.695], ["O", 0.4821, 0.169, 0.692], ["O", 0.8406, 0.0142, 0.9613], ["O", 0.2289, 0.0553, 0.7793], ["O", 0.2658, 0.2094, 0.3949], ["O", 0.5174, 0.4535, 0.9391], ["Zr", 0.7919, 0.6158, 0.6794], ["Zr", 0.5483, 0.8176, 0.5312], ["Zr", 0.368, 0.6793, 0.7712], ["Zr", 0.9615, 0.1311, 0.085], ["O", 0.6861, 0.1217, 0.3172], ["Ga", 0.3459, 0.0546, 0.3887], ["O", 0.0716, 0.5791, 0.0156], ["O", 0.1467, 0.4779, 0.2551], ["O", 0.6717, 0.4951, 0.7596], ["O", 0.045, 0.8518, 0.8433], ["O", 0.3752, 0.8456, 0.6095], ["Zr", 0.6717, 0.0836, 0.9324], ["O", 0.2085, 0.6549, 0.7002], ["Zr", 0.988, 0.465, 0.9022], ["O", 0.525, 0.9824, 0.8811], ["O", 0.4649, 0.6386, 0.6085]]}, "structure_after_r2scan": {"lattice_angstrom": [[11.18, 0.151, -0.279], [0.151, 10.926, -0.096], [-0.279, -0.096, 11.021]], "sites_fractional": [["O", 0.6244, 0.2415, 0.8754], ["O", 0.969, 0.3157, 0.0233], ["O", 0.5929, 0.5539, 0.4105], ["O", 0.3192, 0.4105, 0.0792], ["Zr", 0.0513, 0.8839, 0.2697], ["Zr", 0.5582, 0.3574, 0.7627], ["O", 0.058, 0.4303, 0.4579], ["Zr", 0.3961, 0.5695, 0.4487], ["O", 0.6798, 0.3683, 0.2465], ["O", 0.3211, 0.5826, 0.9285], ["Zr", 0.45, 0.8781, 0.0011], ["O", 0.6259, 0.588, 0.1269], ["Zr", 0.8752, 0.1093, 0.3779], ["O", 0.1584, 0.1963, 0.1601], ["O", 0.214, 0.9384, 0.3776], ["Zr", 0.8458, 0.8248, 0.4764], ["Zr", 0.12, 0.0458, 0.5672], ["Zr", 0.1179, 0.3066, 0.3125], ["O", 0.4033, 0.0651, 0.2378], ["Zr", 0.916, 0.9825, 0.7927], ["O", 0.4359, 0.7567, 0.395], ["Zr", 0.5698, 0.9778, 0.2759], ["O", 0.1453, 0.4013, 0.8581], ["Ga", 0.3047, 0.4142, 0.8984], ["O", 0.4072, 0.398, 0.4911], ["O", 0.1294, 0.7157, 0.2379], ["O", 0.826, 0.2634, 0.4733], ["O", 0.4942, 0.2605, 0.1341], ["O", 0.9086, 0.0171, 0.2227], ["O", 0.2757, 0.7843, 0.055], ["Zr", 0.4963, 0.444, 0.1193], ["O", 0.9229, 0.7648, 0.3182], ["O", 0.7687, 0.0074, 0.5013], ["Zr", 0.3909, 0.0007, 0.7281], ["O", 0.0399, 0.1828, 0.4506], ["O", 0.3036, 0.0787, 0.5539], ["O", 0.942, 0.2515, 0.2458], ["O", 0.8173, 0.5006, 0.9956], ["O", 0.1581, 0.2683, 0.6362], ["O", 0.9576, 0.5908, 0.7639], ["Zr", 0.3219, 0.189, 0.0931], ["Zr", 0.8415, 0.3921, 0.1459], ["Zr", 0.6945, 0.3994, 0.4561], ["Ga", 0.6475, 0.2048, 0.1779], ["O", 0.6297, 0.2982, 0.5899], ["O", 0.3795, 0.3994, 0.743], ["O", 0.3294, 0.8531, 0.8402], ["Zr", 0.3292, 0.2727, 0.5853], ["O", 0.518, 0.7253, 0.915], ["Zr", 0.1767, 0.9145, 0.9606], ["Zr", 0.644, 0.0967, 0.5983], ["O", 0.0815, 0.9532, 0.1069], ["O", 0.2925, 0.2353, 0.9145], ["O", 0.7535, 0.7137, 0.8467], ["O", 0.9031, 0.5096, 0.2676], ["O", 0.4155, 0.5709, 0.24], ["O", 0.7099, 0.7331, 0.568], ["O", 0.7481, 0.0685, 0.752], ["Zr", 0.6613, 0.5989, 0.9378], ["Zr", 0.9692, 0.3331, 0.5755], ["O", 0.9671, 0.675, 0.5249], ["O", 0.9922, 0.1008, 0.6811], ["O", 0.5157, 0.8268, 0.1683], ["Ga", 0.2597, 0.8091, 0.4867], ["O", 0.6637, 0.8248, 0.3635], ["O", 0.1384, 0.862, 0.5909], ["O", 0.8189, 0.4748, 0.5625], ["O", 0.7708, 0.2076, 0.0734], ["Zr", 0.1208, 0.2182, 0.8135], ["Zr", 0.5705, 0.6827, 0.2714], ["O", 0.5062, 0.0086, 0.4475], ["O", 0.958, 0.3296, 0.7582], ["O", 0.9812, 0.9592, 0.4407], ["O", 0.5686, 0.9474, 0.6613], ["O", 0.3184, 0.0212, 0.0127], ["O", 0.6029, 0.0336, 0.0991], ["Zr", 0.0382, 0.5978, 0.3554], ["O", 0.053, 0.0868, 0.9195], ["O", 0.2288, 0.6469, 0.4536], ["Zr", 0.2264, 0.6047, 0.1095], ["O", 0.8931, 0.8442, 0.666], ["Zr", 0.0587, 0.7272, 0.6878], ["O", 0.4688, 0.1778, 0.6796], ["O", 0.8483, 0.0099, 0.962], ["O", 0.2172, 0.0574, 0.7529], ["O", 0.2721, 0.2305, 0.3903], ["O", 0.5345, 0.4534, 0.9432], ["Zr", 0.7889, 0.6251, 0.6937], ["Zr", 0.5432, 0.8124, 0.5398], ["Zr", 0.3711, 0.6771, 0.7796], ["Zr", 0.9631, 0.126, 0.0819], ["O", 0.685, 0.1207, 0.3162], ["Ga", 0.3366, 0.0633, 0.3861], ["O", 0.0792, 0.5779, 0.0176], ["O", 0.1574, 0.4755, 0.2553], ["O", 0.6686, 0.5074, 0.7636], ["O", 0.053, 0.8465, 0.8385], ["O", 0.3724, 0.8489, 0.612], ["Zr", 0.6777, 0.0823, 0.9342], ["O", 0.2144, 0.642, 0.7083], ["Zr", 0.9839, 0.4662, 0.9066], ["O", 0.5179, 0.996, 0.8785], ["O", 0.4673, 0.6399, 0.6148]]}, "run_times": ["r²SCAN and HSE06 on the channel's crystal in our DFT code (8 atoms): 26 s on 16 vCPUs (Intel Xeon).", "melt, quench and vibrations of the glass with PET-MAD, 6 runs (103 atoms): 2,707 to 3,228 s each on 4 vCPUs (AMD EPYC).", "r²SCAN relaxation of the glass in our DFT code, 6 runs (103 atoms): 132 to 308 s each on 16 vCPUs (AMD EPYC).", "levels of the glass in our DFT code, once with HSE06 and twice with dielectric-dependent PBE0, 6 runs (103 atoms): 269 to 403 s each on 16 vCPUs (AMD EPYC, Intel Xeon).", "melt and quench of the insulator on the channel with PET-MAD, 10 runs (216 atoms): 821 to 1,651 s each on 16 vCPUs (AMD EPYC).", "r²SCAN relaxation of the stack in our DFT code, 10 runs (216 atoms): 132 to 381 s each on 16 vCPUs (AMD EPYC, Intel Xeon)."]}